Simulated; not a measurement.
{"formula": "Cs3Ag2LaF9", "space_group": "P-3m1", "property": "orbital make-up of the electronic states", "method": {"name": "r²SCAN, with Löwdin's projections of the states", "program": "our DFT code", "known_error": "In our tests on 61 crystals, our DFT code and VASP agreed within 0.05 eV on a centre and 1 point on a share nine times in ten, but another choice of orbitals often changes a share by 10 to 60% of itself, and typically moves a centre by 0.1 eV, or by 0.3 for an early metal's d and 0.7 for a metal's p."}, "notes": ["Our DFT code projects the states on free atoms' orbitals, made orthogonal by Löwdin's method, and our own script averages over energy, so counts and shares are approximate.", "A shell's centre is the mean energy of the middle 80% of its filled states, over all its element's atoms, and its marks are the means around their 10% and 90% points. Its count includes its share of the bonds, so a formally empty shell has one too.", "What a shell has below the lowest energy that is counted, as in the 2s bands of N, O and F, is left out, so its count can be short.", "Energies are from the Fermi level, and states are counted down to −12 eV, or −17 for Cs 5p. A shell may have gaps between its marks, so its centre is a mean and needn't be a level. Weight in a distant band can pull a mark far out, and the centre too.", "Densities of states are of both spins, and are converged to about 5%, except beside narrow peaks and in dips. Those at the Fermi level are averaged over about 0.1 eV, so beside a steep edge they take in its tail.", "The empty d shell of Cs isn't projected on, though those of Ca, Sr and Ba are. So the other atoms' figures take in part of that weight, and can read up to about a fifth higher than they would beside one of those three.", "The rest of the states lies in shells that aren't named, such as most elements' outer s, or in no orbital, as between the atoms. Most metals' empty p shells aren't projected on, so their neighbours' counts and shares take in part of that weight.", "The d shell of La is wide enough to take in part of the neighbours' states, so its weight in the filled states and at the Fermi level can be too high.", "The f shell of La is empty in the free atom, so its count is mixed in from other states, and its weight in the filled states and at the Fermi level depends much on the projection.", "These states are calculated without spin–orbit coupling, which would split Cs 5p.", "The remaining notes are on the crystal's structure and ground state.", "Without a U, r²SCAN can turn an insulating oxide or halide with moments into a metal.", "r²SCAN can give a metal moments that are too large, or that the real one lacks, and can choose the wrong order."], "caution": "The crystal's structure or ground state is in some doubt; see the notes after the results.", "values": {"filled_shells": {"Cs 5p": {"electrons_per_atom": 5.9, "centre_eV": -7.42, "lower_mark_eV": -7.7, "upper_mark_eV": -6.5}, "Ag 4d": {"electrons_per_atom": 9.6, "centre_eV": -2.21, "lower_mark_eV": -4.6, "upper_mark_eV": -0.9}, "La 5d": {"electrons_per_atom": 1.0, "centre_eV": -4.68, "lower_mark_eV": -6.7, "upper_mark_eV": -3.4}, "La 4f": {"electrons_per_atom": 0.2, "centre_eV": -3.84, "lower_mark_eV": -4.6, "upper_mark_eV": -2.0}, "F 2p": {"electrons_per_atom": 5.7, "centre_eV": -3.88, "lower_mark_eV": -5.0, "upper_mark_eV": -2.6}}, "states_at_the_fermi_level_per_eV_per_atom": 0.21, "mean_states_per_eV_per_atom_in_ranges_from_the_fermi_level": {"−1.5 to 0 eV": 0.25, "−0.3 to 0 eV": 0.1, "0 to 0.3 eV": 0.22, "0 to 1.5 eV": 0.044}, "shares_at_the_fermi_level_percent": {"Ag 4d": 63, "F 2p": 35, "La 5d": 1, "the rest": 2}, "states_at_the_fermi_level_per_eV_per_atom_of_its_element": {"Ag 4d": 1.0, "La 5d": 0.018, "La 4f": 0.01, "F 2p": 0.12}}, "structure": {"cell": {"a": 6.48, "c": 8.16}, "sites": [["Cs", "1a", 0, 0, 0], ["Cs", "2d", "1/3", "2/3", 0.2968], ["Ag", "2d", "1/3", "2/3", 0.8433], ["La", "1b", 0, 0, 0.5], ["F", "3e", 0.5, 0, 0], ["F", "6i", 0.1658, 0.8342, 0.6684]], "relaxed_in": "r²SCAN", "starting_structure": "a calculated one from the Alexandria database"}, "ground_state": {"method": "r²SCAN", "program": "our DFT code", "energy_above_hull_meV_per_atom": 46, "magnetic_order": "ferromagnetic", "kind_of_order_is_decided_in_this_method": false}, "notes_on_the_results": {"notes": ["Within 1.5 eV of the Fermi level the density of states, per eV and atom and averaged over about 0.1 eV, is highest (0.46) at −0.50 eV. It stays above half of that from −0.62 to −0.38 eV. Within 1.5 eV of the Fermi level it is lowest (0.000) at the upper end of that range.", "The remaining notes are on the crystal's structure and ground state.", "The magnetic order is undecided, since the lowest states are too close to rank with confidence.", "The Ag ions lie on a symmetry axis and, by a rough count from the net moment, may have their d level partly filled. Uniform strains that split it led to no clearly lower state, but no run started from a Jahn–Teller distortion that alternates from ion to ion. So r²SCAN could have missed a gap that needs such a distortion, or an order of the orbitals or charges.", "The ground state's Fermi level lies about 0.2 eV below a gap of about 3.4 eV, with 1 hole between them for every 15 atoms."]}, "run_times": {"this_property": ["Our DFT code, r²SCAN single point with density of states (15 atoms, 245 k-points, 1,152-point k-mesh for the density of states, spin-polarised): 61 s on 16 vCPUs (Intel Xeon)."]}}